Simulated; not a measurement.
{"formula": "Ca(OH)2", "space_group": "P-3m1", "property": "the optical frequencies, with the atoms that move in each", "method": {"name": "lattice dynamics at Γ, starting from the crystal as relaxed in BLYP", "program": "our DFT code", "run_in": "BLYP", "as_run": ["Our DFT code calculated the vibrations at Γ by perturbation theory in BLYP, for the relaxed crystal."], "in_general": "The harmonic frequencies at the zone centre of the primitive cell are calculated in the ground state's own method and magnetic order, for a metal or an insulator. They leave out the longitudinal shift, anharmonicity and the rest of the zone, so they can't show that a crystal is stable. Against 15 or more crystals' measurements, r²SCAN's and HSE06's highest frequency was typically 2 or 3% off, more if soft. Our DFT code gives the force constants, or VASP the forces on displaced atoms, from which our own scripts take them. The scripts impose the crystal's symmetry and the acoustic sum rule, and find the modes."}, "notes": ["Our DFT code calculated the vibrations at Γ by perturbation theory in BLYP, for the relaxed crystal."], "values": {"lowest_optical_vibration_at_Γ_in_cm⁻¹": 231, "highest_vibration_at_Γ_without_the_longitudinal_shift_in_cm⁻¹": 3694}, "structure": {"cell": {"a": 3.656, "c": 5.211}, "sites": [["Ca", "1a", 0, 0, 0], ["O", "2d", "1/3", "2/3", 0.2205], ["H", "2d", "1/3", "2/3", 0.4064]], "relaxed_in": "BLYP", "starting_structure": "a measured one from the Crystallography Open Database"}, "notes_on_the_results": {"notes": ["Optical vibrations at Γ in cm⁻¹, each with the element that has the largest share of its kinetic energy: 231 (×2, 99% O), 259 (×2, 55% O), 340 (94% O), 342 (51% O), 385 (×2, 97% H), 618 (×2, 99% H), 3683 (94% H), 3694 (94% H). In a polar crystal these are the transverse frequencies.", "Each element's frequency in cm⁻¹, if one of its atoms moved in every primitive cell, all in step, with the other atoms held, as a root mean square over sites and directions: Ca 198, O 570 and H 2109. That leaves out the forces between an atom and its own copies, the nearest 3.7 Å away, so an atom that moved alone could be far faster. The root mean square of all the frequencies at Γ, with the three acoustic ones as zero, is 1384 cm⁻¹."]}, "run_times": {"this_calculation": ["Our DFT code, BLYP DFPT Γ-point phonons with their ground state (5 atoms, 240 k-points): 9 s on 4 vCPUs (Intel Xeon)."]}}